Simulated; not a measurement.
{"formula": "K2AgCaBr5", "space_group": "Cmc2_1", "property": "Bader charges", "method": {"name": "r²SCAN+rVV10, with Bader's analysis of the density", "program": "our DFT code", "known_error": "In our tests on over 100 crystals, our DFT code's and VASP's mean charges of an element differed by 0.01 e in the median, and by about 0.3 e at most, in perchlorates, where our DFT code's match a calculation with all the electrons."}, "notes": ["Sites are numbered by element in the order of the structure's list, and are given only where an element's atoms differ by 0.05 e or more.", "A Bader charge is not an oxidation state: in a salt it's usually smaller, and in an alloy it also counts how the atoms share the space.", "Our own script averages the atoms' charges, and gives any maximum of the density on a bond between two like atoms of a non-metal or metalloid to those atoms.", "The remaining notes are on the crystal's structure and ground state.", "r²SCAN+rVV10 puts Cu's and Ag's filled d levels too high, so such a compound's gap is typically 1 to 2 eV too narrow, and can close."], "caution": "The crystal's structure or ground state is in some doubt; see the notes after the results.", "values": {"mean_charges_e": {"K": 0.85, "Ag": 0.45, "Ca": 1.57, "Br": -0.74}, "charges_of_unlike_sites_e": {"Br1": -0.62, "Br2": -0.81, "Br3": -0.8, "Br4": -0.79, "Br5": -0.69}, "mean_basin_volumes_Å3": {"K": 21.6, "Ag": 23.3, "Ca": 13.9, "Br": 38.9}}, "structure": {"cell": {"a": 4.329, "b": 18.586, "c": 13.65}, "sites": [["K", "4a", 0, 0.1088, 0], ["K", "4a", 0, 0.1293, 0.375], ["Ag", "4a", 0, 0.4762, 0.2333], ["Ca", "4a", 0, 0.2068, 0.6727], ["Br", "4a", 0, 0.055, 0.6303], ["Br", "4a", 0, 0.2851, 0.0289], ["Br", "4a", 0, 0.3059, 0.3154], ["Br", "4a", 0, 0.3609, 0.6844], ["Br", "4a", 0, 0.4953, 0.9184]], "relaxed_in": "r²SCAN+rVV10", "starting_structure": "a calculated one from the Alexandria database"}, "ground_state": {"method": "r²SCAN+rVV10", "program": "our DFT code", "energy_above_hull_meV_per_atom": 7, "magnetic_order": "none"}, "notes_on_the_results": {"notes": ["The remaining notes are on the crystal's structure and ground state.", "The crystal's relaxation moved far from the starting structure."]}, "run_times": {"this_property": ["Our DFT code, r²SCAN+rVV10 single point with Bader charges (18 atoms, 80 k-points): 16 s on 16 vCPUs (Intel Xeon)."]}}